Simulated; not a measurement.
{"formula": "Sn4As3", "space_group": "R-3m", "property": "surface energy and work function", "of": {"face": "(1 0 -1 1)", "termination": "As, with Sn at 0.50 Å, Sn at 1.04 Å, As at 1.52 Å and Sn at 1.99 Å beneath it as cut"}, "method": {"name": "r²SCAN+rVV10 on a slab", "program": "dft", "known_error": "In our r²SCAN tests, work functions were 0.2 eV too low on average and up to 0.7 (37 faces of 16 crystals), and five elements' mean surface energies within 21% of measurement; compounds' are untested."}, "notes": ["The surface stress is rough: in our test on one face of a metal, it went from 0.8 to 1.9 N/m with the mesh and the thickness.", "The cut breaks 16.2 Sn–As (2.76 to 3.02 Å) and 2.0 Sn–Sn (3.25 Å) bonds per nm², for the two new faces together.", "The slab is bare and stoichiometric. A learned potential (PET-OMat) chose its cut and starting positions, from which r²SCAN+rVV10 relaxed it. A reconstruction may have been missed, and no other thickness was tried.", "The values leave out spin–orbit coupling."], "structure": {"cell": {"a": 4.092, "c": 36.103}, "sites": [["Sn", "6c", 0, 0, 0.1357], ["Sn", "6c", 0, 0, 0.289], ["As", "3a", 0, 0, 0], ["As", "6c", 0, 0, 0.4297]], "relaxed_in": "r²SCAN+rVV10", "starting_structure": "a calculated one from the Materials Project", "slab": {"atoms": 28, "thickness_A": 14.1, "surface_cell": {"a": 4.09, "b": 12.26, "gamma": 99.6}}}, "values": {"surface_energy_J_per_m2": 0.64, "work_function_eV": 4.54, "tensile_surface_stress_averaged_over_directions_N_per_m": 0.5, "outer_atoms_move_out_from_slab_middle_A": {"As": -0.05}}, "ground_state": {"method": "r²SCAN+rVV10", "program": "dft", "energy_above_hull_meV_per_atom": 0, "magnetic_order": "none"}, "notes_on_the_results": {"notes": ["Another cut of this face gives 0.62 J/m², as the mean of its two sides."]}, "run_times": {"this_property": ["The learned potential PET-OMat, first guess at the structure, which DFT may not use (7 atoms): 10 s on 4 vCPUs (AMD EPYC).", "The learned potential PET-OMat, screening and relaxations of candidate slabs, 3 runs (at most 112 atoms): from 39 s (1 face) to 3.5 min (15 faces) on 16 vCPUs, summing to 4.9 min.", "r²SCAN+rVV10 relaxation in a fixed cell, 4 runs (cell with vacuum): from 9 s (7 atoms, 81 k-points, 4 steps) to 3.0 min (28 atoms, 27 k-points, 7 steps) on 16 vCPUs (AMD EPYC), summing to 4.5 min.", "r²SCAN+rVV10 single point (7 atoms, 196 k-points, cell with vacuum): 16 s on 4 vCPUs (AMD EPYC).", "r²SCAN+rVV10 single point, 6 runs: from 21 s (7 atoms, 1,176 k-points) to 1.7 min (28 atoms, 70 k-points, cell with vacuum) on 16 vCPUs (AMD EPYC), summing to 4.8 min.", "Together these used 3.8 vCPU-hours.", "These runs were for 4 cuts of its faces together."]}}